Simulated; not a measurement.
{"formula": "SrAl2GeO6", "space_group": "C2/c", "property": "lattice thermal conductivity", "of": {"temperature_K": 300}, "method": {"name": "the phonons' Boltzmann equation with three-phonon, four-phonon and isotope scattering, and wave-like tunnelling between branches, on forces from r²SCAN", "program": "The DFT code, phono3py 4.13 and FourPhonon 1.3, with our own scripts for the force constants", "known_error": "In our test of r²SCAN near 300 K on 44 crystals that are bonded in three dimensions, it lay typically 13% above single crystals' measured values and 50% above polycrystals', and one in ten was off by a factor of 2."}, "notes": ["The crystal is taken as perfectly ordered, and any mixing of its elements on one kind of site, as in a solid solution, would usually lower the conductivity, and greatly if their masses differ widely.", "The conductivity is a mean over directions, for the perfect lattice as it is at 0 K, whether or not that survives to this temperature.", "The force constants were fitted to the forces in 70 randomly displaced supercells, with Born charges found by perturbation theory with r²SCAN.", "The strongest bonds set the cubic forces' share, which says little of a loosely held atom.", "The carriers' medians are weighted by the heat that each mode carries, and that of the free path needn't be the product of the other two. These medians follow whichever modes still carry the heat, so more scattering can raise them.", "The carriers' speed along a direction is only its part that way, and the figures that name no direction are of the mean.", "Branches are counted from the lowest at each wavevector.", "The phonons' mesh has 350 wavevectors, and a listed mode's share of the heat is that of all its equivalent wavevectors together. The modes nearest Γ also stand for the longer waves that the mesh misses, so their shares, and those of the lowest frequencies, depend on the mesh.", "Tunnelling between branches is in the conductivity, and is left out of the shares of the heat and of the medians.", "An element's sites are numbered in the order in which the structure lists them.", "Wavevectors q are in the reciprocal axes of the conventional cell. After ≡ comes the shortest equivalent one.", "The remaining notes are on the crystal's structure and ground state.", "The gap in r²SCAN is typically 20 to 30% too narrow, by our tests."], "structure": {"cell": {"a": 9.625, "b": 10.931, "c": 5.618, "beta": 110.07}, "sites": [["Sr", "4e", 0, 0.1542, 0.25], ["Al", "8f", 0.2362, 0.08, 0.8419], ["Ge", "4e", 0, 0.6947, 0.25], ["O", "8f", 0.0779, 0.3739, 0.0439], ["O", "8f", 0.1354, 0.2117, 0.698], ["O", "8f", 0.179, 0.0229, 0.0849]], "relaxed_in": "r²SCAN", "starting_structure": "a calculated one from the Alexandria database"}, "values": {"conductivity_W_per_m_K": 2.9, "conductivity_by_axis_W_per_m_K": {"a": 2.6, "b": 2.0, "c": 3.5}, "principal_conductivities_W_per_m_K": [2.0, 2.5, 4.1], "isotopically_pure_conductivity_W_per_m_K": 2.9, "conductivity_in_100_nm_grains_W_per_m_K": 2.4, "conductivity_by_axis_within_one_100_nm_grain_W_per_m_K": {"a": 2.2, "b": 1.7, "c": 3.1}, "frequency_below_which_heat_is_carried_in_100_nm_grains_cm-1": {"50%": 89, "90%": 375}, "percent_of_heat_by_the_lowest_three_branches_in_100_nm_grains": 47, "lattice_thermal_diffusivity_mm2_per_s": 1.4, "isochoric_heat_capacity_MJ_per_m3_K": 2.09, "heat_carriers": {"median_free_path_nm": 7.9, "median_speed_km_per_s": 2.7, "median_lifetime_ps": 3.6, "percent_of_heat_capacity_that_carries_half_the_heat": 1.6}, "heat_carriers_along_the_best_direction": {"median_speed_km_per_s": 2.5, "median_lifetime_ps": 4.0, "percent_of_heat_capacity_that_carries_half_the_heat": 0.69}, "heat_carriers_along_the_worst_direction": {"median_speed_km_per_s": 1.8, "median_lifetime_ps": 4.7, "percent_of_heat_capacity_that_carries_half_the_heat": 0.54}, "frequency_below_which_heat_is_carried_cm-1": {"50%": 63, "90%": 344}, "percent_of_heat_by_frequency_cm-1": {"0 to 100": 61, "100 to 200": 11, "200 to 300": 14, "300 to 400": 7, "400 to 500": 2, "500 to 600": 2, "over 600": 3}, "percent_of_heat_by_branch": {"1": 15, "2": 21, "3": 20, "4": 2, "5": 1, "6": 1, "7 to 60": 40}, "modes_that_carry_the_most_heat": [{"branch": 3, "at": "q = (1/5, 0, 0)", "equivalent_wavevectors": 2, "frequency_cm-1": 41, "speed_km_per_s": 6.1, "lifetime_ps": 28, "percent_of_heat": 6.9}, {"branch": 3, "at": "q = (1/5, 1/5, 0)", "equivalent_wavevectors": 4, "frequency_cm-1": 52, "speed_km_per_s": 4.9, "lifetime_ps": 10, "percent_of_heat": 2.6}, {"branch": 2, "at": "q = (1/5, 0, 0)", "equivalent_wavevectors": 2, "frequency_cm-1": 28, "speed_km_per_s": 3.8, "lifetime_ps": 25, "percent_of_heat": 2.3}, {"branch": 2, "at": "q = (0, 0, 1/7)", "equivalent_wavevectors": 2, "frequency_cm-1": 31, "speed_km_per_s": 3.2, "lifetime_ps": 24, "percent_of_heat": 2.0}, {"branch": 3, "at": "q = (0, 1/5, 0)", "equivalent_wavevectors": 2, "frequency_cm-1": 26, "speed_km_per_s": 4.2, "lifetime_ps": 20, "percent_of_heat": 1.8}, {"branch": 1, "at": "q = (0, 0, 1/7)", "equivalent_wavevectors": 2, "frequency_cm-1": 27, "speed_km_per_s": 3.2, "lifetime_ps": 23, "percent_of_heat": 1.8}, {"branch": 2, "at": "q = (0, 1/5, 0)", "equivalent_wavevectors": 2, "frequency_cm-1": 22, "speed_km_per_s": 3.6, "lifetime_ps": 27, "percent_of_heat": 1.8}, {"branch": 2, "at": "q = (0, 1/5, 1/7)", "equivalent_wavevectors": 4, "frequency_cm-1": 37, "speed_km_per_s": 3.3, "lifetime_ps": 13, "percent_of_heat": 1.7}], "heat_capacity_weighted_anharmonic_linewidth_percent_of_frequency": 3.0, "cubic_forces_at_classical_thermal_displacements_percent_of_harmonic": 15, "four_phonon_percent_of_heat_carrying_phonons_scattering": 13, "tunnelling_percent_of_conductivity": 18}, "ground_state": {"method": "r²SCAN", "program": "dft", "energy_above_hull_meV_per_atom": 60, "magnetic_order": "none"}, "notes_on_the_results": {"notes": ["The direction of the lowest principal value lies along b.", "The conductivity would be 13% higher without four-phonon scattering, and 1% lower in the relaxation-time approximation.", "Our own correction for the longest sound waves, which phono3py's mesh samples poorly, gives 11% of the conductivity.", "The grains' walls are taken to scatter every phonon. The conductivity in grains includes 0.51 W/(m K) of tunnelling, which was calculated again with the walls' scattering added to the modes' widths. The values by axis within one grain include tunnelling.", "Tunnelling isn't calculated again for the mean values without four-phonon scattering and with one isotope of each element, but is held at 0.51 W/(m K).", "By the fitted force constants, the lowest optical mode at Γ is 82 cm⁻¹, moving the atoms mostly along a, with 81% of its kinetic energy on Sr; and the lowest mode of the waves that double the cell, at the zone-boundary point q = (1, 0, 0) ≡ (0, 1, 0), is 37 cm⁻¹, with 59% of its kinetic energy on O (38% on O1 and 11% on O2), 29% on Sr and 11% on Al. Under 40 cm⁻¹ the fit can be off by tens of cm⁻¹, and can hide a weak instability. A mode can be low because its atoms are heavy, so these shares needn't show which atom is held most loosely.", "A separate calculation of its harmonic spectrum, by frozen waves, found no imaginary mode at its own wavevectors."]}, "run_times": {"this_property": ["Drawing of randomly displaced supercells: 2 s on 4 vCPUs (AMD EPYC).", "r²SCAN single point, 70 runs: from 7 s (100 atoms, 2 k-points) to 20 s (100 atoms, 2×2×2 k-mesh) on 16 vCPUs (AMD EPYC), summing to 13 min.", "r²SCAN single point, 4 runs (60 atoms, 4 k-points): 11 to 12 s each on 4 vCPUs (AMD EPYC), summing to 47 s.", "r²SCAN DFPT permittivity and Born charges with their ground state (20 atoms, 36 k-points, further k-points of its own for the field's response): 18 s on 16 vCPUs (AMD EPYC).", "phono3py and FourPhonon, phonon Boltzmann transport with three-phonon scattering and randomly sampled four-phonon processes, after a fit of force constants to given forces (20 atoms, 350 three-phonon q-points): 6.3 min on 16 vCPUs (AMD EPYC).", "Together these used 5.3 vCPU-hours."]}}